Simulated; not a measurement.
{"formula": "TaPt2", "space_group": "Cmcm", "property": "vacancy", "of": {"defect": "Pt vacancy", "charge": 0}, "method": {"name": "r²SCAN supercell, relaxed in a fixed cell", "program": "dft", "known_error": "In 25 pure metals the vacancy's energy was 0.3 eV from the measured one on average and up to 1.1 eV off; no alloy or metallic compound was checked, and of magnetic compounds only two oxides, whose O vacancies were 0.3 and 0.9 eV too high."}, "notes": ["It is in a supercell of 48 atoms that repeats every 9.6 Å.", "In the compound the chemical potential of Pt is at most its element's, and wherever it is lower, the vacancy costs less by as much.", "The values leave out spin–orbit coupling."], "values": {"formation_energy_with_its_atom_put_in_its_element_eV": 2.0, "the_same_with_no_atom_moved_eV": 2.56, "element_as": "fcc Pt (space group Fm-3m)", "change_of_net_moment_muB": 0.0}, "structure": {"cell": {"a": 8.433, "b": 4.809, "c": 4.769}, "sites": [["Ta", "4c", 0, 0.2323, 0.25], ["Pt", "8g", 0.162, 0.7211, 0.25]], "relaxed_in": "r²SCAN", "starting_structure": "a measured one from the Crystallography Open Database"}, "ground_state": {"method": "r²SCAN", "program": "dft", "energy_above_hull_meV_per_atom": 0, "magnetic_order": "none"}, "notes_on_the_results": {"notes": ["Relaxing moves the nearest atoms: 5 Ta by between 0.11 Å inwards and 0.12 Å outwards; 7 Pt by 0.03 to 0.29 Å inwards.", "A learned potential (PET-OMat) gave DFT its first guess, and found no other low minimum by pushing the atoms around this vacancy. From the undistorted crystal, DFT reached the same energy."]}, "run_times": {"this_property": ["The learned potential PET-OMat, relaxations of a supercell with a vacancy (47 atoms, 1 defect position): 23 s on 16 vCPUs (AMD EPYC).", "r²SCAN relaxation in a fixed cell, 3 runs (3×3×3 k-mesh): from 59 s (47 atoms, 6 steps) to 64 s (48 atoms, 5 steps) on 16 vCPUs (AMD EPYC), summing to 3.1 min.", "r²SCAN single point, 6 runs (47 atoms): from 30 s (3×3×3 k-mesh) to 2.6 min (192 k-points) on 16 vCPUs (AMD EPYC), summing to 7.8 min.", "r²SCAN single point, 2 runs (6 atoms): 5 s (216 k-points) and 16 s (1,536 k-points) on 4 vCPUs (AMD EPYC).", "Together these used 3.0 vCPU-hours.", "Its runs, timed or not, include those on the perfect crystal, but not any shared ones behind its element's energy."]}}